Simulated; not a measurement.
{"formula": "KTlVCl4", "space_group": "I4mm", "property": "effective masses", "method": {"name": "r²SCAN+U+rVV10 without spin–orbit coupling or phonons, as the bare bands' conductivity masses, averaged over each edge's carriers at 300 K", "program": "The DFT code and BoltzTraP2 26.3.1"}, "notes": ["A carrier's mass is the harmonic mean over directions.", "The distance to the next band is the least at one k-point, among the states within 0.1 eV of the edge.", "Spin–orbit coupling on its heavy atoms can change the masses markedly.", "The moments are held in their order, which a real crystal may have lost at 300 K. Another order, even of nearly the same energy, can halve or double a heavy mass.", "Values are capped at 50 mₑ. A heavier mass is only rough, and the interpolation's noise can make it far too light.", "These masses can depend strongly on the U, and with the same U two codes differed by a quarter in one of our tests. Real carriers in such a crystal may hop as small polarons, which are left out.", "The remaining notes are on the crystal's structure and ground state.", "In our tests on five chlorides and bromides, the gap in r²SCAN with a U was up to 1.5 eV too narrow.", "With spin–orbit coupling a gap in r²SCAN+U+rVV10 is usually too narrow, so it needn't be nearer the real one than the gap without.", "r²SCAN+U+rVV10 can choose the wrong magnetic order, or give one to a crystal that really has none."], "caution": "Some of these results are doubtful; see the notes after them.", "structure": {"cell": {"a": 4.897, "c": 15.624}, "sites": [["K", "2a", 0, 0, 0], ["Tl", "2a", 0, 0, 0.2847], ["V", "2a", 0, 0, 0.6424], ["Cl", "2a", 0, 0, 0.4821], ["Cl", "2a", 0, 0, 0.8024], ["Cl", "4b", 0, 0.5, 0.14]], "relaxed_in": "r²SCAN+U+rVV10 (U = 1 eV on V)", "starting_structure": "a calculated one from the Alexandria database"}, "values": {"electron_mass_mₑ": 1.4, "electron_masses_by_direction_mₑ": {"in the ab plane": 0.92, "along c": "over 50"}, "electron_density_of_states_mass_mₑ": 2.9, "effective_density_of_conduction_states_at_300_K_per_cm3": 1.3e+20, "distance_to_the_next_conduction_band_of_its_spin_eV": 0.05, "hole_mass_mₑ": 7.6, "hole_masses_by_direction_mₑ": {"in the ab plane": 5.3, "along c": "over 50"}, "hole_density_of_states_mass_mₑ": 8.6, "effective_density_of_valence_states_at_300_K_per_cm3": 6.3e+20, "distance_to_the_next_valence_band_of_its_spin_eV": 0.0}, "ground_state": {"method": "r²SCAN+U+rVV10", "program": "dft", "energy_above_hull_meV_per_atom": 27, "magnetic_order": "antiferromagnetic"}, "notes_on_the_results": {"notes": ["Electrons: 0.92 mₑ in the ab plane and over 3800 along c, with a harmonic mean of 1.38. Their density-of-states mass, with all bands and valleys, is 2.92 mₑ. At the edge's own wavevector, the next band of its spin lies 0.31 eV higher. Among the states within 0.1 eV of the edge, that vertical distance falls to about 0.05 eV.", "Holes: 5.27 mₑ in the ab plane and 62 along c, with a harmonic mean of 7.58. Their density-of-states mass, with all bands and valleys, is 8.61 mₑ. At the edge's own wavevector, the next band of its spin lies 0.07 eV lower. Among the states within 0.1 eV of the edge, that vertical distance falls to zero.", "HSE06 puts a band edge in another valley, so the masses may differ from these.", "The magnetic cell is twice as large as the crystal's primitive cell. That folds the bands, so the next band can be the same one, brought from another wavevector."], "on_the_method": {"known_error": "We have no test on magnets or on bands as narrow as its holes', whose masses depend strongly on the functional and the U, and whose real carriers often hop as small polarons."}}, "run_times": {"this_property": ["r²SCAN+U+rVV10 single point with band energies, 6 runs (14 atoms, 120 k-points, spin-polarised): from 10 s (bands at 36 k-points) to 68 s (bands at 266 k-points) on 16 vCPUs, summing to 4.3 min.", "BoltzTraP2, band interpolation and Boltzmann transport (14 atoms, 14 bands, 473 irreducible k-points): 5 s on 4 vCPUs (Intel Xeon).", "Together these used 69 vCPU-minutes."]}}